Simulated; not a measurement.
{"formula": "Sc5SeS4", "space_group": "Immm", "property": "electric field gradients and quadrupole couplings", "method": {"name": "r²SCAN", "program": "dft", "known_error": "In our tests on 74 crystals, 83 quadrupole couplings of various elements lay typically 10% from the measured ones, and within 25% four times in five, though small ones can be far off."}, "notes": ["The gradients are for atoms at rest. Vzz is the tensor's principal value of largest size. A coupling is the size of eQVzz/h, for the isotope's tabulated quadrupole moment Q (Stone, IAEA, INDC(NDS)-0833, 2021). A site's number counts its element's sites in the structure's order."], "caution": "Some of these results are doubtful; see the notes after them.", "values": {"sites": {"Sc1": {"Vzz_1e21_V_per_m2": -0.72, "asymmetry": 0.14, "Vzz_axis": "along b (towards a neighbouring Se)", "isotope": "45Sc", "quadrupole_coupling_size_MHz": 3.85, "highest_NQR_line_MHz": 0.823}, "Sc2": {"Vzz_1e21_V_per_m2": 0.52, "asymmetry": 0.28, "Vzz_axis": "along b (towards a neighbouring S)", "isotope": "45Sc", "quadrupole_coupling_size_MHz": 2.76, "highest_NQR_line_MHz": 0.586}, "Sc3": {"Vzz_1e21_V_per_m2": 0.23, "asymmetry": 0.21, "Vzz_axis": "along b (towards a neighbouring S)", "isotope": "45Sc", "quadrupole_coupling_size_MHz": 1.22, "highest_NQR_line_MHz": 0.26}, "Se": {"Vzz_1e21_V_per_m2": 2.17, "asymmetry": 0.98}, "S1": {"Vzz_1e21_V_per_m2": 0.23, "asymmetry": 0.5, "isotope": "33S", "quadrupole_coupling_size_MHz": 0.392, "highest_NQR_line_MHz": 0.204}, "S2": {"Vzz_1e21_V_per_m2": 0.5, "asymmetry": 0.38, "isotope": "33S", "quadrupole_coupling_size_MHz": 0.844, "highest_NQR_line_MHz": 0.432}}}, "structure": {"cell": {"a": 3.714, "b": 5.268, "c": 18.603}, "sites": [["Sc", "2a", 0, 0, 0], ["Sc", "4i", 0, 0, 0.1997], ["Sc", "4i", 0, 0, 0.3928], ["Se", "2d", 0.5, 0, 0.5], ["S", "4j", 0.5, 0, 0.1002], ["S", "4j", 0.5, 0, 0.2975]], "relaxed_in": "r²SCAN", "starting_structure": "a calculated one from the Alexandria database"}, "ground_state": {"method": "r²SCAN", "program": "dft", "energy_above_hull_meV_per_atom": 42, "magnetic_order": "none"}, "notes_on_the_results": {"notes": ["At Se, S1 and S2, a coarser mesh of k-points may change the gradient by up to a quarter, or by 0.04 × 10²¹ V/m² where it is small.", "Where the asymmetry is near 1, Vzz's sign and axis say little.", "The remaining notes are on the crystal's structure and ground state.", "Another structure of this formula, one from Alexandria in space group R-3m, lies 9 meV per atom below the crystal."]}, "run_times": {"this_property": ["r²SCAN single point with electric field gradients, 2 runs (10 atoms): 12 s (1,200 k-points) and 25 s (2,592 k-points) on 16 vCPUs (AMD EPYC)."]}}